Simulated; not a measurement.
{"material": "amorphous Al₅₉Ti₃₂Hf₉ oxide", "family": "amorphous high-κ oxides", "design": {"base": "Al", "second": "Ti", "second_percent": 32, "third": "Hf", "third_percent": 9, "fourth": null, "fourth_percent": 0, "nitrogen": 0}, "nominal_atomic_percent": {"Al": 21.81, "Hf": 3.33, "O": 63.03, "Ti": 11.83}, "method": "One cell of this glass, which learned potentials quenched from the melt and DFT then relaxed. One cell's values scatter about the glass's. Springs kept the hot anions from pairing. So fast a quench leaves more disorder than a real glass has, and the composition may really crystallise or unmix. VASP then calculated the cells in r²SCAN+rVV10 at one k-point, without spin. A cell counts as relaxed if no force is over 0.15 eV/Å. A learned potential proposes how the ions follow a strain or a field, and directions in which it slides are pinned. That can leave one cell's modulus a fifth too high. The moduli are Voigt's averages, an upper bound. Neighbours are counted within 1.32 times the cation's usual distance to its three nearest anions, and their means are over the cations. The mean bond length averages each kind of bond's median. The formation energy is from the elements' crystals and molecules, whose runs had their own cutoff and k-meshes, with no correction. The electrons' responses are plain r²SCAN's. The spectrum is of independent electrons on a finer mesh, with the empty bands raised by HSE06's shift. Tauc's line is fitted where α is 30,000 to 200,000 per cm, and no gap is given where it ends well below the cells' lowest transitions. The index is at 633 nm, from ε∞ in a finite field, with that spectrum's dispersion.", "check_against_measurements": {"summary": "Against measurements on dense films and bulk glasses of oxides and oxynitrides, this method's mean error, and its root-mean-square error in a change, were: density 1% low and 5% (45 cases); Young's modulus 18% low and 21% (29 cases); index 1% high and 3% (34 cases); dielectric constant κ 3% low and 37% (76 cases); Tauc gap 13% low and 23% (31 cases, and 1 with no value). Over amorphous materials of all sorts, they were 1% high and 2% for 50 bond lengths, and 1% high and 13% for 53 coordination numbers. No formation energy or thermal conductivity was compared.", "properties": {"density": {"bar": "met", "least_change_taken_as_resolved": "12%"}, "Young's modulus": {"bar": "missed, with an error in a change of 21% (23% among films), against a bar of 11% and 64% for predicting no change", "least_change_taken_as_resolved": "26%"}, "refractive index": {"bar": "missed, with an error in a change of 4.1% among films, against a bar of 3.5% and 19% for predicting no change", "least_change_taken_as_resolved": "7%"}, "dielectric constant κ": {"bar": "missed, with an error in a change of 37% (45% among films), against a bar of 15% and 90% for predicting no change", "least_change_taken_as_resolved": "57%"}, "Tauc gap": {"bar": "missed, with an error in a change of 23%, against a bar of 9% and 39% for predicting no change", "least_change_taken_as_resolved": "26%"}, "mean bond length": {"bar": "missed, with an error in a change of 2.7% among films, against a bar of 2% and 22% for predicting no change", "least_change_taken_as_resolved": "4%"}, "mean coordination number": {"bar": "missed, with an error in a change of 13% (15% among films), against a bar of 10% and 69% for predicting no change", "least_change_taken_as_resolved": "17%"}}}, "atoms_in_the_cell": {"Al": 22, "Hf": 3, "O": 63, "Ti": 12}, "density_g_per_cm3": 4.075, "youngs_modulus_gpa": 130.452, "mean_coordination": 5.108, "mean_bond_length_angstrom": 1.892, "formation_energy_ev_per_atom": -3.278, "static_dielectric_constant": 14.306, "refractive_index": 1.966, "tauc_gap_ev": 4.348, "bulk_modulus_gpa": 106.57, "shear_modulus_gpa": 50.329, "electronic_dielectric_constant": 3.729, "hse06_gap_between_levels_at_gamma_ev": 4.325, "failures": [], "structure_from_the_learned_potential": {"cubic_cell_side_angstrom": 10.354, "positions_angstrom": {"Al": [[9.79, 0.44, 2.548], [4.146, 6.867, 5.555], [6.324, 6.724, 7.185], [4.912, 9.798, 6.977], [2.195, 10.072, 5.991], [4.195, 5.946, 2.778], [5.256, 10.005, 10.145], [1.243, 5.5, 1.586], [5.607, 2.489, 9.78], [6.208, 5.569, 10.353], [1.889, 1.747, 3.46], [4.646, 1.189, 2.164], [9.633, 6.268, 10.08], [3.156, 3.276, 7.677], [8.381, 3.568, 9.24], [7.3, 0.842, 7.834], [0.654, 8.309, 3.783], [9.063, 6.47, 2.673], [3.889, 6.245, 8.557], [5.731, 0.074, 4.492], [6.617, 5.184, 4.606], [9.926, 3.467, 1.858]], "Hf": [[6.446, 8.021, 2.561], [0.243, 1.967, 6.645], [1.443, 4.76, 4.644]], "O": [[5.671, 6.413, 1.54], [7.03, 3.577, 5.194], [0.118, 5.437, 8.755], [6.425, 0.332, 6.187], [5.223, 4.663, 3.591], [3.523, 9.902, 10.352], [9.224, 7.977, 9.686], [1.229, 3.988, 0.448], [9.566, 5.383, 1.354], [8.301, 10.237, 9.044], [0.414, 6.668, 3.222], [3.04, 0.53, 2.835], [8.545, 8.94, 7.002], [5.556, 5.788, 5.894], [8.495, 3.387, 2.914], [1.809, 4.123, 6.598], [6.357, 8.835, 0.527], [7.977, 6.361, 6.859], [7.906, 5.225, 9.777], [2.832, 3.145, 4.122], [7.642, 6.303, 3.724], [4.345, 3.074, 6.356], [10.075, 3.258, 5.158], [2.089, 8.701, 4.783], [5.245, 8.07, 6.741], [2.124, 1.827, 0.083], [0.814, 4.275, 2.869], [9.557, 8.468, 4.812], [8.336, 7.854, 1.832], [5.352, 4.068, 0.13], [2.972, 4.758, 8.761], [8.648, 1.233, 6.57], [5.653, 6.197, 8.732], [3.583, 7.312, 9.852], [1.544, 1.142, 5.112], [5.619, 1.172, 0.642], [3.046, 5.917, 4.393], [0.254, 0.699, 9.353], [0.365, 7.667, 7.552], [7.042, 9.195, 4.284], [5.739, 0.003, 8.498], [0.556, 9.506, 2.59], [1.796, 2.093, 7.996], [9.262, 2.871, 0.287], [3.064, 6.674, 7.042], [0.295, 5.948, 5.841], [3.212, 10.179, 7.48], [2.912, 8.009, 2.161], [1.412, 9.083, 9.357], [8.873, 0.81, 4.075], [5.212, 9.787, 2.725], [0.995, 6.871, 0.454], [0.599, 10.204, 6.937], [3.807, 2.699, 1.751], [4.793, 7.486, 3.844], [7.06, 2.448, 8.755], [9.726, 3.069, 8.178], [5.435, 1.691, 3.774], [4.036, 2.435, 9.049], [0.43, 1.882, 2.427], [4.164, 9.958, 5.207], [3.048, 5.276, 1.596], [8.551, 0.183, 1.385]], "Ti": [[4.617, 3.181, 4.62], [2.306, 0.435, 9.157], [9.409, 7.304, 6.352], [3.185, 3.576, 0.393], [1.298, 5.779, 7.505], [0.516, 2.513, 9.691], [3.445, 9.141, 3.423], [10.045, 9.378, 8.413], [8.352, 9.892, 5.423], [2.336, 8.16, 0.334], [8.172, 9.232, 0.29], [8.454, 2.685, 4.499]]}}, "structure_relaxed_by_dft": {"cubic_cell_side_angstrom": 10.338, "positions_angstrom": {"Al": [[9.768, 0.431, 2.538], [4.142, 6.857, 5.551], [6.32, 6.711, 7.177], [4.908, 9.784, 6.966], [2.203, 10.062, 5.975], [4.193, 5.938, 2.778], [5.244, 9.992, 10.13], [1.236, 5.497, 1.599], [5.6, 2.489, 9.762], [6.201, 5.566, 0.008], [1.885, 1.751, 3.435], [4.637, 1.19, 2.158], [9.614, 6.262, 10.071], [3.155, 3.267, 7.666], [8.37, 3.576, 9.203], [7.286, 0.845, 7.828], [0.654, 8.29, 3.774], [9.047, 6.453, 2.674], [3.884, 6.232, 8.555], [5.724, 0.081, 4.486], [6.611, 5.167, 4.607], [9.896, 3.462, 1.85]], "Hf": [[6.438, 8.011, 2.56], [0.243, 1.957, 6.63], [1.431, 4.751, 4.639]], "O": [[5.653, 6.402, 1.543], [7.051, 3.579, 5.206], [0.119, 5.429, 8.75], [6.413, 0.331, 6.176], [5.224, 4.654, 3.583], [3.514, 9.891, 0.012], [9.209, 7.968, 9.661], [1.241, 3.99, 0.437], [9.56, 5.372, 1.355], [8.28, 10.22, 9.033], [0.42, 6.646, 3.22], [3.032, 0.526, 2.826], [8.531, 8.923, 6.995], [5.546, 5.771, 5.89], [8.454, 3.375, 2.888], [1.808, 4.118, 6.593], [6.339, 8.817, 0.523], [7.968, 6.339, 6.855], [7.898, 5.226, 9.767], [2.812, 3.142, 4.116], [7.628, 6.292, 3.724], [4.337, 3.062, 6.341], [10.069, 3.246, 5.13], [2.081, 8.686, 4.776], [5.242, 8.057, 6.726], [2.113, 1.821, 0.079], [0.806, 4.252, 2.862], [9.549, 8.46, 4.805], [8.325, 7.831, 1.822], [5.338, 4.066, 0.127], [2.989, 4.736, 8.764], [8.635, 1.212, 6.572], [5.647, 6.197, 8.727], [3.566, 7.301, 9.844], [1.547, 1.142, 5.09], [5.615, 1.175, 0.641], [3.051, 5.898, 4.393], [0.244, 0.699, 9.313], [0.377, 7.661, 7.535], [7.032, 9.19, 4.267], [5.726, 0.006, 8.485], [0.543, 9.472, 2.56], [1.798, 2.086, 7.977], [9.252, 2.883, 0.268], [3.059, 6.656, 7.037], [0.29, 5.94, 5.836], [3.212, 10.161, 7.471], [2.896, 7.981, 2.177], [1.409, 9.069, 9.345], [8.887, 0.803, 4.077], [5.198, 9.775, 2.718], [0.985, 6.869, 0.466], [0.616, 10.187, 6.924], [3.791, 2.698, 1.764], [4.789, 7.477, 3.844], [7.049, 2.452, 8.735], [9.712, 3.067, 8.151], [5.424, 1.693, 3.768], [4.032, 2.407, 9.027], [0.425, 1.871, 2.404], [4.154, 9.946, 5.201], [3.039, 5.271, 1.602], [8.503, 0.191, 1.399]], "Ti": [[4.584, 3.182, 4.599], [2.301, 0.43, 9.133], [9.391, 7.297, 6.346], [3.183, 3.59, 0.4], [1.288, 5.784, 7.493], [0.523, 2.513, 9.667], [3.442, 9.126, 3.418], [10.027, 9.365, 8.403], [8.338, 9.878, 5.417], [2.323, 8.151, 0.347], [8.153, 9.218, 0.291], [8.444, 2.68, 4.481]]}}, "run_times": ["melt and quench on the learned potential PET-MAD-S 1.6 (with VASP's single points, to correct its pressure), 6 runs (100 to 103 atoms): 4,283 to 4,564 s each on 4 vCPUs (Intel Xeon).", "r²SCAN+rVV10 relaxation in VASP, 6 runs (100 to 103 atoms): 285 to 967 s each on 16 vCPUs (AMD EPYC, Intel Xeon).", "r²SCAN response to a field in VASP, 4 runs (100 to 103 atoms): 946 to 1,555 s each on 16 vCPUs (AMD EPYC, Intel Xeon).", "r²SCAN+rVV10 force constants in VASP, 4 runs (100 to 103 atoms): 434 to 680 s each on 16 vCPUs (Intel Xeon).", "r²SCAN+rVV10 elastic constants in VASP, 6 runs (100 to 103 atoms): 912 to 1,249 s each on 16 vCPUs (AMD EPYC, Intel Xeon).", "HSE06 levels in VASP, 4 runs (100 to 103 atoms): 165 to 231 s each on 16 vCPUs (AMD EPYC, Intel Xeon).", "r²SCAN optical spectrum in VASP, 4 runs (100 to 103 atoms): 403 to 657 s each on 16 vCPUs (AMD EPYC, Intel Xeon)."]}